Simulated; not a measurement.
{"formula": "YOF", "space_group": "R-3m", "property": "point defect", "of": {"defect": "O on F's site"}, "method": {"name": "HSE06 supercell at one k-point, with the atoms relaxed from where r²SCAN left them after a search in PBEsol, and corrected for its size, with r²SCAN's changes of energy in a larger supercell of 132 atoms", "program": "VASP 6.6.1, with our DFT code for the band gap and the permittivities, and pydefect 0.10.1 for the correction", "known_error": "This sort of defect wasn't checked systematically, but donors' levels deeper than 0.1 eV were 0.3 eV from measured ones on average, and anion vacancies' 0.5 eV; those tests had no larger supercell and no relaxation in the hybrid."}, "notes": ["Charges from +3 to −1 were calculated, in a supercell of 66 atoms whose images lie 10.0 Å apart. There, at one mean-value k-point, away from Γ, VASP relaxed 23 defect structures with PBEsol, and then, with r²SCAN, the best at each charge that the defect held. A relaxation stops, often at its first step in the second functional, once it is predicted to gain under 4 meV more in the first or 8 meV in the second, and that gain is counted. One that runs out of steps may have up to 50 meV left. The size correction (after Kumagai and Oba) uses a static permittivity of 11.7 to 12.5 by axis.", "Only the nearest neighbours are listed, so longer bonds may be left out.", "The remaining notes are on the crystal's structure and ground state.", "The gap in r²SCAN is typically 20 to 30% too narrow, by our tests."], "caution": "Some of these results are doubtful; see the notes after them.", "values": {"host_band_gap_eV": 6.64, "stable_charges": [2, 1, -1], "further_charges_may_be_stable": true, "transition_levels": [{"charges": "+2/+1", "above_valence_band_eV": 0.66, "below_conduction_band_eV": 5.98}, {"charges": "+1/-1", "above_valence_band_eV": 1.62, "below_conduction_band_eV": 5.02}]}, "structure": {"cell": {"a": 3.797, "c": 18.905}, "sites": [["Y", "6c", 0, 0, 0.2415], ["O", "6c", 0, 0, 0.1213], ["F", "6c", 0, 0, 0.3696]], "relaxed_in": "r²SCAN", "starting_structure": "a measured one from the Crystallography Open Database"}, "ground_state": {"method": "r²SCAN", "program": "our DFT code", "energy_above_hull_meV_per_atom": 0, "magnetic_order": "none"}, "notes_on_the_results": {"notes": ["VASP then relaxed the perfect cell and five of the defect's structures in HSE06, on the same lattice. The perfect cell's atoms moved by up to 0.01 Å, which gained 0.02 eV, and the defect's structures were given the same moves beforehand. The valence-band top is the perfect cell's highest level, moved by r²SCAN's step from its k-point to the true top, and the gap of 6.6 eV is HSE06's by our DFT code.", "With r²SCAN, VASP also relaxed the states that are stable or nearly so in a larger supercell, of 132 atoms whose images lie 12.8 Å apart, and corrected them likewise. That changed their energies by +0.01 eV at +2, 0.00 eV at +1, +0.01 eV at 0 and +0.01 eV at −1. HSE06 wasn't run in that cell, and its energies at those charges are given the same changes.", "As the Fermi level rises through the gap, the defect's charge goes from +2 to +1, then −1. (+2/+1) lies 0.66 eV above the valence-band top and 5.98 eV below the conduction-band bottom. (+1/−1) lies 1.62 eV above the valence-band top and 5.02 eV below the conduction-band bottom. It takes more than one electron at once (negative U), and there the charge 0 lies 0.40 eV higher.", "Counting from the valence-band top, the study from r²SCAN's energies, in the same gap, has (+2/+1) at 0.67 eV; (+1/−1) at 1.47 eV.", "At a charge of −1, it has 4 Y at 2.29 Å, 3 F at 2.69 Å and 3 O at 2.77 Å, where F had 4 Y at 2.43 Å, 3 F at 2.59 Å and 3 O at 2.72 Å. At a charge of +1, it has 1 O at 1.48 Å, 2 Y at 2.17 Å and 2 F at 2.71 Å, where F had 4 Y at 2.43 Å, 3 F at 2.59 Å and 3 O at 2.72 Å, and lies 1.3 Å off the site. At a charge of +2, with one unpaired electron and 88% of the atoms' spin on two O, it has 1 O at 1.32 Å, 2 Y at 2.29 Å and 2 F at 2.63 Å, where F had 4 Y at 2.43 Å, 3 F at 2.59 Å and 3 O at 2.72 Å, and lies 1.1 Å off the site.", "At a charge of +3 the run of a structure that isn't among the stable ones in r²SCAN didn't finish soundly, and is left out.", "The defect's own relaxation in HSE06 gained 0.08 eV at +2, 0.01 eV at +1, 0.04 eV at 0 and 0.00 eV at −1.", "The following capture's numbers are only for information, and aren't settled, since one of its two states isn't counted as stable. At a charge of 0 the defect can capture an electron from the conduction-band bottom, which frees 5.42 eV. The atoms then move, by 2.9 amu^½ Å in mass-weighted distance, and give 1.59 eV to phonons, so the emission peaks at 3.83 eV. Of that relaxation, 0.47 eV is the correction for the cell's size, mostly for the ions' polarisation beyond it. The motion and its forces are only those within the cell. By the forces that set off that motion, the phonons' mean energy is 48 meV, and so the Huang–Rhys factor is 33. That makes the band 0.65 eV wide at half its height in the cold, and 0.76 eV at 300 K. The two states' parabolas cross 2.3 eV up, which is the classical barrier to capture without light. Any error in HSE06's gap passes into these energies. This capture is at the level (0/−1), 1.22 eV above the valence-band top and 5.42 eV below the conduction-band bottom. That isn't among the levels above, since the state at a charge of 0 misses being stable by 0.40 eV where it comes nearest. In that state, with one unpaired electron and 67% of the atoms' spin on one O, it has 4 Y at 2.34 to 2.51 Å, 3 O at 2.47 to 2.78 Å and 3 F at 2.64 to 2.70 Å, where F had 4 Y at 2.43 Å, 3 F at 2.59 Å and 3 O at 2.72 Å.", "In the study in r²SCAN, the last hole at a charge of +2 is bound hardly more deeply, if at all, than one that traps itself in the perfect crystal, which gains 0.97 eV with its self-interaction avoided. So it may belong or pass to the host, and that charge may not be stable. HSE06 often makes so wide a gap too narrow, by a few tenths of an eV or, in the widest, by over 2 eV, so levels may lie further from one edge or both than is given, and one just inside the true gap may be missed."]}, "run_times": {"this_property": ["Our DFT code, r²SCAN single point (6 atoms, 108 k-points): 3 s on 4 vCPUs (AMD EPYC).", "Our DFT code, HSE06 single point with band energies (6 atoms, 64 k-points, bands at 4 k-points): 24 s on 16 vCPUs (Intel Xeon).", "Our DFT code, r²SCAN single point with band energies (6 atoms, 256 k-points, bands at 4 k-points): 3 s on 4 vCPUs (AMD EPYC).", "Our DFT code, r²SCAN DFPT Γ-point phonons, permittivity and Born charges with their ground state (6 atoms, 108 k-points, 108-point k-mesh for the density and further k-points of its own for the field's response): 9 s on 4 vCPUs (AMD EPYC).", "pydefect, finite-size charge corrections, 31 runs: 2 to 3 s each on 4 vCPUs, summing to 64 s.", "Its runs, timed or not, include those on the perfect crystal, and the semilocal search for the defect's structures."]}}